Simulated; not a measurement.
{"formula": "Li2ZnRhF8", "space_group": "Cmmm", "property": "electric field gradients and quadrupole couplings", "method": {"name": "r²SCAN", "program": "dft", "known_error": "In our tests on 74 crystals, none a known magnet or with a U, 83 quadrupole couplings lay typically 10% from the measured ones, but small ones can be far off, and in four salts with nearly degenerate d orbitals Fe's Mössbauer splittings were mostly 1.6 to 3 times too large."}, "notes": ["The gradients are for atoms at rest. Vzz is the tensor's principal value of largest size. A coupling is the size of eQVzz/h, for the isotope's tabulated quadrupole moment Q (Stone, IAEA, INDC(NDS)-0833, 2021). A site's number counts its element's sites in the structure's order.", "The gradients are those of the magnetic state, whose order, uneven filling of the orbitals or slight distortion can give a site a gradient or an asymmetry that the structure's symmetry forbids. Where it makes a site's atoms differ, the largest is given. An NQR line leaves out the hyperfine field of that order, which would split it.", "The remaining notes are on the crystal's structure and ground state.", "r²SCAN can choose the wrong magnetic order, or give one to a crystal that really has none."], "caution": "The crystal's structure or ground state is in some doubt; see the notes after the results.", "structure": {"cell": {"a": 6.366, "b": 6.657, "c": 6.281}, "sites": [["Li", "4k", 0, 0, 0.2263], ["Zn", "2b", 0.5, 0, 0], ["Rh", "2c", 0.5, 0, 0.5], ["F", "4g", 0.2032, 0, 0], ["F", "4h", 0.2034, 0, 0.5], ["F", "8n", 0, 0.3052, 0.2712]], "relaxed_in": "r²SCAN", "starting_structure": "a calculated one from the Alexandria database"}, "values": {"sites": {"Li": {"Vzz_1e21_V_per_m2": 0.073, "asymmetry": 0.26, "isotope": "7Li", "quadrupole_coupling_size_MHz": 0.071, "highest_NQR_line_MHz": 0.036}, "Zn": {"Vzz_1e21_V_per_m2": -10.4, "asymmetry": 0.49, "Vzz_axis": "along a (towards a neighbouring F)", "isotope": "67Zn", "quadrupole_coupling_size_MHz": 30.8, "highest_NQR_line_MHz": 8.86}, "Rh": {"Vzz_1e21_V_per_m2": -20.2, "asymmetry": 0.37}, "F1": {"Vzz_1e21_V_per_m2": 7.74, "asymmetry": 0.31}, "F2": {"Vzz_1e21_V_per_m2": 15.6, "asymmetry": 0.4}, "F3": {"Vzz_1e21_V_per_m2": 16.1, "asymmetry": 0.32}}}, "ground_state": {"method": "r²SCAN", "program": "dft", "energy_above_hull_meV_per_atom": 37, "magnetic_order": "ferromagnetic", "kind_of_order_is_decided_in_this_method": false}, "notes_on_the_results": {"notes": ["The remaining notes are on the crystal's structure and ground state.", "The magnetic order is undecided, since the lowest states are too close to rank with confidence.", "The gap depends on the order: in r²SCAN and on the same k-points, another state, with opposed spins and no net moment, has a gap that is 0.09 eV wider.", "Without a U, the gap in r²SCAN of a compound with moments on an open d shell can be several times too narrow.", "The ground state leaves out spin–orbit coupling, which is strong on Rh, and can change or remove the moments, and with them the order and any gap."]}, "run_times": {"this_property": ["r²SCAN single point with electric field gradients (12 atoms, 300 k-points, spin-polarised): 54 s on 4 vCPUs (Intel Xeon)."]}}